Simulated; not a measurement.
{"formula": "YMg3Pd2", "space_group": "Immm", "property": "electric field gradients and quadrupole couplings", "method": {"name": "r²SCAN", "program": "our DFT code", "known_error": "In our tests on 74 crystals, 83 quadrupole couplings of various elements lay typically 10% from the measured ones, and within 25% four times in five, though small ones can be far off."}, "notes": ["The gradients are for atoms at rest. Vzz is the tensor's principal value of largest size. A coupling is the size of eQVzz/h, for the isotope's tabulated quadrupole moment Q (Stone, IAEA, INDC(NDS)-0833, 2021). A site's number counts its element's sites in the structure's order."], "caution": "Some of these results are doubtful; see the notes after them.", "structure": {"cell": {"a": 3.966, "b": 9.131, "c": 13.716}, "sites": [["Y", "4i", 0, 0, 0.13], ["Mg", "4g", 0, 0.3421, 0], ["Mg", "8l", 0, 0.196, 0.3315], ["Pd", "4h", 0, 0.351, 0.5], ["Pd", "4j", 0.5, 0, 0.2991]], "relaxed_in": "r²SCAN", "starting_structure": "a calculated one from the Alexandria database"}, "values": {"sites": {"Y": {"Vzz_1e21_V_per_m2": 7.5, "asymmetry": 0.19}, "Mg1": {"Vzz_1e21_V_per_m2": -0.48, "asymmetry": 0.2, "Vzz_axis": "along b (towards a neighbouring Mg)", "isotope": "25Mg", "quadrupole_coupling_size_MHz": 2.31, "highest_NQR_line_MHz": 0.686}, "Mg2": {"Vzz_1e21_V_per_m2": -0.98, "asymmetry": 0.82, "Vzz_axis": "at 27° to its shortest bond (to Pd)", "isotope": "25Mg", "quadrupole_coupling_size_MHz": 4.72, "highest_NQR_line_MHz": 1.29}, "Pd1": {"Vzz_1e21_V_per_m2": -6.51, "asymmetry": 0.06, "isotope": "105Pd", "quadrupole_coupling_size_MHz": 104, "highest_NQR_line_MHz": 31.1}, "Pd2": {"Vzz_1e21_V_per_m2": -2.78, "asymmetry": 0.68, "isotope": "105Pd", "quadrupole_coupling_size_MHz": 44.3, "highest_NQR_line_MHz": 12.4}}}, "ground_state": {"method": "r²SCAN", "program": "our DFT code", "energy_above_hull_meV_per_atom": 71, "magnetic_order": "none"}, "notes_on_the_results": {"notes": ["At Mg1, a coarser mesh of k-points changes the gradient by 6%.", "The gradient at Pd1 and Pd2 is what is left of large parts that cancel. In our repeats of gradients over 0.3 × 10²¹ V/m² that passed our other checks, our DFT code's and VASP's sizes differed by over a quarter at 3 of 36 sites of Pd and 12 of 55 of Pt.", "At Y, Pd1 and Pd2, a coarser mesh of k-points may change the gradient by up to a quarter, or by 0.04 × 10²¹ V/m² where it is small.", "Where the asymmetry is near 1, Vzz's sign and axis say little.", "The remaining notes are on the crystal's structure and ground state.", "The crystal's relaxation began in space group C2/m with 12 atoms in the primitive cell, and ended within 0.03 Å of the higher symmetry of space group Immm."]}, "run_times": {"this_property": ["Our DFT code, r²SCAN single point with electric field gradients, 2 runs (12 atoms): 10 s (400 k-points) and 20 s (864 k-points) on 16 vCPUs (Intel Xeon)."]}}